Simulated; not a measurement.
{"formula": "Os4Al13", "space_group": "C2/m", "property": "barrier to an atom's migration", "of": {"atom": "Al", "mechanism": "interstitial", "path": "the easiest"}, "method": {"name": "r²SCAN in a supercell, on paths from nudged elastic bands in the learned potential PET-MAD", "program": "The DFT code, with UPET 0.3.1 and ASE 3.30 for the paths", "known_error": ""}, "notes": ["The barrier is the least energy, above the lowest form of one isolated interstitial, at which the hops that were found join into an endless path. The energy to make the interstitial, its binding to other defects, and zero-point motion are left out.", "The supercell has 51 atoms and repeats every 7.8 Å, with the crystal's lattice held. The interstitial is neutral, since the crystal is a metal.", "The potential's own figures and the hops' lengths come from structures that the learned potential PET-MAD relaxed and DFT didn't. The potential was trained on r²SCAN.", "The search follows a limited number of forms and hops, and can miss a lower path.", "Fixed settings of the search for hops, unless a run says otherwise: BFGS relaxes the defect's forms to 0.015 eV/Å or for 150 steps, whichever comes first. Each hop is first relaxed halfway along, in up to 5 of the roomiest ways past the atoms in between. Only hops that may bear on a barrier, and a few more, get a band, by one of those ways. Another way gets one only if its middle lies below that band's top, so a lower way can be missed. A band starts with 5 to 9 images between its ends, and has springs of 1 eV/Å² and the improved tangent. FIRE moves it to 0.3 eV/Å or for 25 steps, and then, with its top image climbing and looser limits for the others, to 0.04 eV/Å or for 80 steps. A band that passes a resting place is split there. A top image that hasn't settled is then moved on its own, by BFGS. A hop is given up if its ends relax to other places, if over 0.12 eV/Å is left on its top image, or if an atom jumps over 2.2 Å between images. In a larger cell BFGS relaxes each form and saddle to 0.01 eV/Å or for 110 steps, with a saddle kept from moving along its unstable mode, or along its band if none is found. It counts as lost there if its fastest atom's distance to one of its 4 nearest neighbours changes by over 0.3 Å. Any band still running 120 minutes into the search is stopped, and so is any relaxation at 180 minutes.", "Fixed settings of the denser bands in PET-MAD: up to 12 hops that still have no saddle, and may decide the easiest path or the barrier that was asked for, get such bands from two starts, and keep the lower. Those have 7 to 35 images between their ends, whatever number the run has set, and springs of 5 eV/Å². FIRE moves them whole for up to 250 steps, and only then do their top images climb, by BFGS. They are given up 220 minutes into the search, and in this potential the search's other two limits on time are 180 minutes longer than usual.", "Fixed settings of DFT's correction of a hop: it takes up to 10 quasi-Newton steps, which start from the potential's force constants and move no atom over 0.2 Å. They end once the next is predicted to change the energy by under 0.02 eV, or 0.06 after the last that is allowed, and that change is added. A saddle whose first forces reach 0.15 eV/Å (rms) is also tested by a step off it, if any step is left.", "The values leave out spin–orbit coupling."], "caution": "Some of these results are doubtful; see the notes after them.", "values": {"barrier_eV": 0.34, "path_crosses_the_crystal": "along b", "hops_calculated_in_DFT": [{"between": "two like interstitial sites", "atoms_move_by_Å": [2.39, 2.39], "saddle_above_the_lowest_form_eV": 0.34}, {"between": "two like interstitial sites", "atoms_move_by_Å": [2.72, 2.09], "saddle_above_the_lowest_form_eV": 0.8}], "neighbours_of_the_atom_that_moves_farthest": {"at_the_limiting_saddle": "5 Al at 2.35 to 2.67 Å and 3 Os at 2.65 to 2.86 Å", "nearest_other_atom_there": "Al at 2.79 Å"}, "by_the_learned_potential_alone": {"barrier_without_size_correction_eV": 0.58, "energies_along_the_limiting_hop_without_size_correction_eV": [0.0, 0.29, 0.53, 0.58, 0.55, 0.28, 0.0], "limiting_hop_bows_by_Å": 0.2}}, "structure": {"cell": {"a": 17.587, "b": 4.21, "c": 7.801, "beta": 115.99}, "sites": [["Os", "4i", 0.2054, 0, 0.7079], ["Os", "4i", 0.4906, 0, 0.1947], ["Al", "2a", 0, 0, 0], ["Al", "4i", 0.0869, 0, 0.7957], ["Al", "4i", 0.0885, 0, 0.3655], ["Al", "4i", 0.241, 0, 0.3831], ["Al", "4i", 0.2948, 0, 0.0829], ["Al", "4i", 0.3701, 0, 0.8414], ["Al", "4i", 0.4145, 0, 0.4321]], "relaxed_in": "r²SCAN", "starting_structure": "a calculated one from the Materials Project"}, "ground_state": {"method": "r²SCAN", "program": "dft", "energy_above_hull_meV_per_atom": 0, "magnetic_order": "none"}, "notes_on_the_results": {"notes": ["As the potential relaxes it in this supercell, without DFT, the interstitial is at (0.68, 0.50, 0.11), with 8 Al at 2.43 to 2.75 Å and 2 Os at 2.69 Å.", "The barrier isn't corrected for the strain between the defect and its periodic copies, which is often worth 0.1 eV. The potential's correction, from a cell of 306 atoms (15.6 Å), wasn't applied, since the potential misses r²SCAN's energy for a form or saddle here by over 0.2 eV. With the larger cell's energies, the potential's own barrier would go from 0.58 to 0.72 eV. No elastic band was run there, and its forms and saddles were only relaxed again, so one of them may have turned into another.", "On the potential's interstitial and saddle, r²SCAN found forces of 0.13 eV/Å (rms). Relaxing them in r²SCAN moved atoms by up to 0.07 Å. That took 2 steps for the interstitial and 1 step for the saddle.", "Of 12 candidate hops, the potential has a finished band for 9. With no correction for the cell's size, it has the limiting hop's top at 0.58 eV. The lowest hops that this calculation left to the potential are one in which 2 atoms move together, by 2.92 and 2.92 Å, with its top at 0.92 eV; one in which 2 atoms move together, by 4.15 and 1.92 Å, at 1.24 eV; one in which 2 atoms move together, by 4.80 and 3.08 Å, at 1.77 eV. Those with no finished band include one in which 2 atoms move, by 4.63 and 4.15 Å, whose roughly relaxed middle lies at 1.53 eV.", "By the potential alone, on structures that it relaxed and with its size corrections, joining hops into one network in the ab plane takes 0.31 eV more than its own easiest path.", "Joining hops into one network in all three directions takes 1.36 eV, by a calculation that rests partly on structures which only the potential relaxed.", "In the supercell the potential has 0.58 eV for the saddle that limits its own easiest path, and on the same structures, with no atom moved, a second potential, PET-OMat, has 0.30 eV."]}, "run_times": {"this_property": ["The learned potential PET-MAD, relaxations and nudged elastic bands for an interstitial's hops, then single points of the smaller cell in PET-OMat (52 atoms, at least 9 paths, minima and saddles relaxed again with 307 atoms): 1.9 h on 16 vCPUs (AMD EPYC).", "The learned potential PET-MAD, finite-difference Hessian to precondition DFT's steps, 3 runs (52 atoms): 35 to 56 s each on 4 vCPUs (AMD EPYC), summing to 2.3 min.", "r²SCAN single point, 8 runs (52 atoms, 80 k-points): 30 to 78 s each on 16 vCPUs, summing to 5.6 min.", "Together these used 32 vCPU-hours."]}}